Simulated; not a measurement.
{"formula": "Tl3TaS4", "space_group": "I-43m", "property": "dielectric response", "method": {"name": "r²SCAN perturbation theory for the field, and r²SCAN+rVV10 finite displacements for the vibrations, at 0 K", "program": "dft", "known_error": "In our tests against measurements, in r²SCAN, electronic permittivities over 5, in transition metals' compounds, were typically 16% too high (12 crystals), and static ones under 20 in those compounds were 13% off (10, mostly measured at room temperature)."}, "notes": ["The indices and the reflectance, at normal incidence, hold well below the gap and above the vibrations, and the polarisability is by Clausius and Mossotti's relation.", "Tensors have x along a and y in the plane of a and b, and a Born tensor is that of the atom at its site's listed position, with a row for each direction of the field.", "The listed frequencies are harmonic, at Γ and transverse, with each degenerate set given once. Stability away from Γ wasn't calculated.", "The static permittivity is for a cell that keeps its shape, so it leaves out any part from a piezoelectric strain.", "The values leave out spin–orbit coupling.", "The remaining notes are on the crystal's structure and ground state.", "The gap in r²SCAN+rVV10 is typically 20 to 30% too narrow, by our tests.", "With spin–orbit coupling a gap in r²SCAN+rVV10 is usually too narrow, so it needn't be nearer the real one than the gap without."], "values": {"static_permittivity": 16.9, "electronic_permittivity": 6.38, "ionic_permittivity": 10.5, "refractive_index": 2.53, "principal_refractive_indices": [2.526, 2.526, 2.526], "birefringence": 0.0, "reflectance_below_the_gap": 0.187, "electronic_polarisability_Å3_per_formula_unit": 34.3, "static_permittivity_tensor": [[16.9, 0, 0], [0, 16.9, 0], [0, 0, 16.9]], "electronic_permittivity_tensor": [[6.38, 0, 0], [0, 6.38, 0], [0, 0, 6.38]], "born_charges_e": [{"site": "Tl", "mean": 2.1, "tensor": [[3.66, 0, 0], [0, 1.32, 0], [0, 0, 1.32]]}, {"site": "Ta", "mean": 2.15}, {"site": "S", "mean": -2.11, "tensor": [[-2.11, -0.49, -0.49], [-0.49, -2.11, -0.49], [-0.49, -0.49, -2.11]]}], "infrared_active_frequencies_cm-1": [29, 69, 162, 400], "permittivity_that_each_adds": [0.26, 8.68, 0.97, 0.58], "other_optical_frequencies_cm-1": [34, 124, 165, 428], "highest_polar_longitudinal_frequency_cm-1": 419}, "structure": {"cell": {"a": 7.652}, "sites": [["Tl", "6b", 0, 0.5, 0.5], ["Ta", "2a", 0, 0, 0], ["S", "8c", 0.1718, 0.1718, 0.1718]], "relaxed_in": "r²SCAN+rVV10", "starting_structure": "a measured one from the Crystallography Open Database"}, "ground_state": {"method": "r²SCAN+rVV10", "program": "dft", "energy_above_hull_meV_per_atom": 0, "magnetic_order": "none"}, "notes_on_the_results": {"notes": ["Of the 10.5 that the ions add to the mean permittivity, 8.68 comes from the vibration at 69 cm⁻¹ (kinetic energy 46% Tl, 35% Ta and 19% S) and 0.97 from that at 162 cm⁻¹ (86% S and 13% Ta). The lowest vibration that adds 0.1 or more is at 29 cm⁻¹ (86% Tl and 11% Ta), and adds 0.26. The polar vibrations' mean frequency, weighted by what each adds and taken over inverse squares, is 69 cm⁻¹.", "The lowest optical vibration's kinetic energy is 86% Tl and 11% Ta, and the highest one's 100% S."]}, "run_times": {"this_property": ["r²SCAN+rVV10 finite-difference Γ-point phonons with their ground state (8 atoms, 4×4×4 k-mesh): 21 s on 16 vCPUs (AMD EPYC).", "r²SCAN DFPT permittivity and Born charges with their ground state (8 atoms, 4×4×4 k-mesh, further k-points of its own for the field's response): 15 s on 4 vCPUs (AMD EPYC).", "Together these used 6.6 vCPU-minutes."]}}